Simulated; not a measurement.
{"formula": "BaCu4As2", "space_group": "Cmmm", "property": "Bader charges", "method": {"name": "r²SCAN, with Bader's analysis of the density", "program": "our DFT code", "known_error": "In our tests on over 100 crystals, our DFT code's and VASP's mean charges of an element differed by 0.01 e in the median, and by about 0.3 e at most, in perchlorates, where our DFT code's match a calculation with all the electrons."}, "notes": ["Sites are numbered by element in the order of the structure's list, and are given only where an element's atoms differ by 0.05 e or more.", "A Bader charge is not an oxidation state: in a salt it's usually smaller, and in an alloy it also counts how the atoms share the space.", "Our own script averages the atoms' charges, and gives any maximum of the density on a bond between two like atoms of a non-metal or metalloid to those atoms.", "Electrons between the atoms, as in an electride, count as an atom's unless the density has a maximum there."], "caution": "The crystal's structure or ground state is in some doubt; see the notes after the results.", "structure": {"cell": {"a": 4.06, "b": 15.39, "c": 4.138}, "sites": [["Ba", "2a", 0, 0, 0], ["Cu", "4i", 0, 0.3017, 0], ["Cu", "4j", 0, 0.2039, 0.5], ["As", "4j", 0, 0.38, 0.5]], "relaxed_in": "r²SCAN", "starting_structure": "a calculated one from the Alexandria database"}, "values": {"mean_charges_e": {"Ba": 1.34, "Cu": 0.09, "As": -0.84}, "charges_of_unlike_sites_e": {"Cu1": 0.06, "Cu2": 0.11}, "mean_basin_volumes_Å3": {"Ba": 26.4, "Cu": 13.5, "As": 24.5}}, "ground_state": {"method": "r²SCAN", "program": "our DFT code", "energy_above_hull_meV_per_atom": 18, "magnetic_order": "none"}, "notes_on_the_results": {"notes": ["The remaining notes are on the crystal's structure and ground state.", "Learned potentials relaxed some other structures of this formula and put them higher, and DFT didn't calculate them, so one may still be lower."]}, "run_times": {"this_property": ["Our DFT code, r²SCAN single point with Bader charges (7 atoms, 672 k-points): 34 s on 4 vCPUs (AMD EPYC)."]}}